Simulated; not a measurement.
{"property": "core-level binding energies and their shifts (XPS)", "surface": "bare β-Si₃N₄(10-10)", "species": "BCl3 (boron trichloride), after a reaction on the surface. It is split into BCl2 (bonded to the surface's N) and Cl (bonded to the surface's Si). Within the adsorbate 1 B–Cl bond opened. Within the slab 1 Si–N bond opened.", "structure_from": "r²SCAN+rVV10 in our DFT code relaxed it, after a search with a learned potential. That search was for the whole adsorbate and met this product on the way, so other products may lie lower, and the barrier to it wasn't calculated. In that functional it lies at -4.50 eV from the clean slab and the free adsorbate.", "slab": "The slab was cut from the bulk crystal, with six planes of Si. Its lowest layers are held at the bulk's places, and their cut bonds are capped with H. Its top was annealed with the learned potential PET-MAD-S 1.6, and r²SCAN+rVV10 then chose among several forms. Here its cell has 36 Si, 48 N, 12 H, B and 3 Cl in all, on 1.32 nm², which makes 0.76 of the added species per nm². This is the cleaved face, on which half of the threefold Si atoms have sunk towards a fourth N. It has states in the gap.", "definition": "A binding energy is the energy that takes one electron out of that atom's core shell, with the other electrons relaxed and the nuclei held, as in the main line of an X-ray photoelectron spectrum (XPS). It counts from the clean face's vacuum level, with the substrate's own lines held where they are on the clean face, as spectra are aligned in practice. A measured spectrum counts from the sample's Fermi level, and so lies several eV lower, so it's the distances between the lines here, the substrate's included, that compare with one. A shift is this line less the other, so that a positive one is a higher binding energy. Its initial-state part is the change in the depth of the shell's Kohn–Sham level without a hole, and its final-state part is the rest, which is negative where the hole is better screened. Satellites, multiplets and vibrations are left out.", "method": "Plane-wave PAW DFT in VASP 6.6.1, in r²SCAN, HSE06 and PBEsol, all on that one structure, with a cutoff of 450 eV, real-space projectors, Gaussian smearing of 0.05 eV, the Γ point, and the Coulomb kernel cut off across the vacuum. The PAW files are Si_GW, N_GW, H, B and Cl_GW. Each energy is the difference of two self-consistent total energies, with and without the hole (ΔSCF). The hole is spherical and has no spin, and the rest of the core is frozen. The runs have no spin. The electron leaves the slab. Our own classical correction turns the thin slab, with a hole in every cell, into a thick solid with one hole. It treats the hole as a charge in a layered dielectric (after Komsa and Pasquarello, Phys. Rev. Lett. 110, 095505, 2013), whose permittivity is the slab's own answer to a field in r²SCAN. With a hole the bands' fillings are held, with few or no empty bands, so VASP's warnings of too few bands and of their order are expected. The energy is minimised until a step gains under 3 meV, or for at most 16 steps (twice, if those still gain over 30), in PBEsol from the ground state's orbitals, and then in each other functional from the last one's. That aims at the state which grows out of the ground state, though where the hole pulls an empty level down, electrons can drift into it. Charges are Bader's, from critic2, and count the hole's own. They're only a rough guide to a shift, since a hole makes its atom's basin swell, and the border between two atoms of one element moves easily. So a species' gain of Bader electrons overstates what the hole draws from the slab, most of all where its atom is bonded to the surface. A bond here is a distance within about 0.4 Å of the sum of two covalent radii.", "scale": "The calculation gives only differences, so each functional is made to match one measured line of each element, which no shift depends on: B 1s at 199.98 eV in BCl3 gas (as given by Beach, 1985); Cl 2p3/2 at 207.39 eV in HCl gas (as given by Beach, 1985); N 1s at 405.52 eV in NH3 gas (as given by Jana and Herbert, 2023); Si 2p3/2 at 107.1 eV in SiH4 gas (our estimate from the 107.3 eV that Ozaki et al., 2016 give for Si 2p, which we take for the doublet's centre).", "known_errors": "Our lab check was on OH, water and small molecules on oxides, half of them on TiO₂. r²SCAN missed 14 measured shifts between two lines of one element in one sample by 0.30 eV on average, or 11% of their mean size (HSE06 by 0.31 eV and PBEsol by 0.29 eV), and by 1.1 at most, and had the right sign in 14 of the 14 of 0.2 eV or more. It missed 4 distances between lines of unlike elements by 0.34 eV on average, or 0.16% (HSE06 by 0.26 eV and PBEsol by 0.53 eV), and by 0.5 at most. That met our own marks. It had no case like this one, with such a species on this sort of substrate, so these values' errors may be larger. On the molecules by which we chose the PAW files, r²SCAN's shifts differed on average from those of all-electron PySCF, whose whole core relaxes, by 0.10 eV for B (3%; 5 molecules; 0.12 eV in the final-state part alone), 0.09 eV for Cl (3%; 7 molecules; 0.03 eV in the final-state part alone), 0.04 eV for N (1%; 8 molecules; 0.02 eV in the final-state part alone) and 0.18 eV for Si (7%; 6 molecules; 0.11 eV in the final-state part alone). In tests on a few insulators and semiconductors, a line moved by 0.03 eV on average and 0.16 at most with the holes twice as far apart, at the same coverage (21 holes, in PBEsol); by 0.03 eV on average and 0.10 at most with a thicker slab (9 holes, in PBEsol); by 0.01 eV on average and 0.08 at most with a finer k-mesh (15 holes, in PBEsol); by 0.03 eV on average and 0.13 at most with a cutoff of 600 eV and exact projectors (9 holes, in r²SCAN). Between our thin slabs of one compound, the distance of the substrate's own lines from each other varies by up to about 0.4 eV (0.7 in SrTiO₃). No shift of a surface species from a free molecule was checked against measurements, and such a one also has the error of the face's vacuum level. The lines are for this coverage, and include the field of the species in the other cells. In three PBEsol tests outside metals, a quarter of the coverage moved a line by 0.14 to 0.37 eV, or 14 to 27% of the species' change to the vacuum level. A line also depends on its structure: bonds 0.02 Å shorter moved one molecule's Hf 4f by 0.22 eV.", "substrate": {"about": "Its own lines are of a hole on one atom near the clean slab's middle, which is only 2 Å under its outermost atoms, moved by their initial-state shifts to the mean of that element's atoms there.", "binding_energy_eV": {"Si 2p3/2": {"r²SCAN": 107.39, "HSE06": 107.44, "PBEsol": 107.27}, "N 1s": {"r²SCAN": 403.51, "HSE06": 403.59, "PBEsol": 403.66}}, "standard_deviation_of_those_atoms'_levels_in_r²SCAN_eV": {"Si": 0.34, "N": 0.62}, "electronic_permittivity_in_the_slab's_middle_in_r²SCAN": 4.0, "change_of_the_vacuum_level_from_the_clean_face's_in_r²SCAN_eV": 0.1}, "lines": [{"line": "B 1s", "atom": "B1", "which_is": "B in BCl2, bonded to 2 Cl, and to N of the surface", "atoms_like_it_with_itself": 1, "bond_lengths_ang": {"Cl": [1.75, 1.79], "surface N": [1.42]}, "height_over_the_clean_face's_outermost_heavy_atom_ang": 1.4, "doubt": "Its energy was slow to settle, probably as electrons drifted into a level that the hole pulls down. So every functional's value may include some or all of that transfer, and a measured line may be split, or lie higher. ", "binding_energy_eV": {"r²SCAN": 197.72, "HSE06": 197.82, "PBEsol": 197.76}, "shifts": [{"from": "free BCl3's B bonded to 3 Cl", "eV": {"r²SCAN": -2.27, "HSE06": -2.16, "PBEsol": -2.22}, "initial-state_part_in_r²SCAN_eV": -0.56, "final-state_part_in_r²SCAN_eV": -1.71}], "in_r²SCAN": {"bader_charge_without_and_with_the_hole_e": [2.12, 0.92], "species'_gain_of_bader_electrons_with_the_hole": 0.9, "correction_for_the_hole's_images_already_included_eV": 2.1}}, {"line": "Cl 2p3/2", "atom": "Cl2", "which_is": "Cl, bonded to Si of the surface", "atoms_like_it_with_itself": 1, "bond_lengths_ang": {"surface Si": [2.03]}, "height_over_the_clean_face's_outermost_heavy_atom_ang": 2.4, "binding_energy_eV": {"r²SCAN": 205.29, "HSE06": 205.29, "PBEsol": 205.27}, "shifts": [{"from": "free BCl3's Cl bonded to B", "eV": {"r²SCAN": -1.59, "HSE06": -1.6, "PBEsol": -1.59}, "initial-state_part_in_r²SCAN_eV": -0.29, "final-state_part_in_r²SCAN_eV": -1.3}], "in_r²SCAN": {"bader_charge_without_and_with_the_hole_e": [-0.76, 0.03], "species'_gain_of_bader_electrons_with_the_hole": 0.21, "correction_for_the_hole's_images_already_included_eV": 2.23}}, {"line": "Cl 2p3/2", "atom": "Cl3", "which_is": "Cl in BCl2, bonded to B", "atoms_like_it_with_itself": 2, "bond_lengths_ang": {"B": [1.75]}, "height_over_the_clean_face's_outermost_heavy_atom_ang": 2.5, "binding_energy_eV": {"r²SCAN": 205.38, "HSE06": 205.39, "PBEsol": 205.35}, "shifts": [{"from": "free BCl3's Cl bonded to B", "eV": {"r²SCAN": -1.5, "HSE06": -1.5, "PBEsol": -1.52}, "initial-state_part_in_r²SCAN_eV": -0.21, "final-state_part_in_r²SCAN_eV": -1.29}], "in_r²SCAN": {"bader_charge_without_and_with_the_hole_e": [-0.7, 0.03], "species'_gain_of_bader_electrons_with_the_hole": 0.21, "range_of_the_like_atoms'_initial-state_shifts_from_this_one_eV": [0.0, 0.14], "correction_for_the_hole's_images_already_included_eV": 2.25}}, {"line": "N 1s", "atom": "N4", "which_is": "surface N bonded to 2 Si, and to B of the species", "atoms_like_it_with_itself": 1, "bond_lengths_ang": {"Si": [1.73, 1.75], "species B": [1.42]}, "height_over_the_clean_face's_outermost_heavy_atom_ang": 0.0, "binding_energy_eV": {"r²SCAN": 403.62, "HSE06": 403.69, "PBEsol": 403.74}, "shifts": [{"from": "the substrate's own line", "eV": {"r²SCAN": 0.1, "HSE06": 0.1, "PBEsol": 0.08}, "initial-state_part_in_r²SCAN_eV": -0.04, "final-state_part_in_r²SCAN_eV": 0.14}], "in_r²SCAN": {"bader_charge_without_and_with_the_hole_e": [-2.25, -1.72], "correction_for_the_hole's_images_already_included_eV": 2.02}}, {"line": "Si 2p3/2", "atom": "Si5", "which_is": "surface Si bonded to 3 N, and to Cl of the species", "atoms_like_it_with_itself": 1, "bond_lengths_ang": {"N": [1.69, 1.71, 1.75], "species Cl": [2.03]}, "height_over_the_clean_face's_outermost_heavy_atom_ang": 0.4, "binding_energy_eV": {"r²SCAN": 107.99, "HSE06": 108.06, "PBEsol": 107.84}, "shifts": [{"from": "the substrate's own line", "eV": {"r²SCAN": 0.6, "HSE06": 0.62, "PBEsol": 0.56}, "initial-state_part_in_r²SCAN_eV": 0.48, "final-state_part_in_r²SCAN_eV": 0.12}], "in_r²SCAN": {"bader_charge_without_and_with_the_hole_e": [3.06, 2.93], "correction_for_the_hole's_images_already_included_eV": 2.03}}, {"line": "N 1s", "atom": "N6", "which_is": "surface N bonded to 3 Si", "atoms_like_it_with_itself": 1, "bond_lengths_ang": {"Si": [1.74, 1.76, 1.77]}, "height_over_the_clean_face's_outermost_heavy_atom_ang": -2.0, "binding_energy_eV": {"r²SCAN": 403.49, "HSE06": 403.56, "PBEsol": 403.62}, "shifts": [{"from": "the substrate's own line", "eV": {"r²SCAN": -0.03, "HSE06": -0.02, "PBEsol": -0.04}, "initial-state_part_in_r²SCAN_eV": 0.15, "final-state_part_in_r²SCAN_eV": -0.18}], "in_r²SCAN": {"bader_charge_without_and_with_the_hole_e": [-2.31, -1.74], "correction_for_the_hole's_images_already_included_eV": 1.86}}, {"line": "Si 2p3/2", "atom": "Si7", "which_is": "surface Si bonded to 3 N", "atoms_like_it_with_itself": 1, "bond_lengths_ang": {"N": [1.63, 1.66, 1.67]}, "height_over_the_clean_face's_outermost_heavy_atom_ang": -0.2, "binding_energy_eV": {"r²SCAN": 108.37, "HSE06": 108.56, "PBEsol": 108.2}, "shifts": [{"from": "the substrate's own line", "eV": {"r²SCAN": 0.98, "HSE06": 1.12, "PBEsol": 0.93}, "initial-state_part_in_r²SCAN_eV": 1.0, "final-state_part_in_r²SCAN_eV": -0.02}], "in_r²SCAN": {"bader_charge_without_and_with_the_hole_e": [2.97, 2.81], "correction_for_the_hole's_images_already_included_eV": 1.93}}], "agreement_of_the_functionals": {"shifts_whose_sign_they_agree_on": 5, "shifts_whose_sign_they_disagree_on": 0, "other_shifts_within_0.1_eV_of_zero_in_one_or_more": 2, "their_mean_span": "0.06 eV, or 6% of the shifts' mean size"}, "clean_face's_top_atoms'_binding_energies_in_r²SCAN_eV": ["N bonded to 2 Si, 0.0 Å deep: 400.91", "Si bonded to 3 N, 0.1 Å deep: 108.28", "N bonded to 3 Si, 0.4 Å deep: 403.96", "Si bonded to 4 N, 0.7 Å deep: 106.92", "Si bonded to 4 N, 0.6 Å deep: 108.38", "N bonded to 4 Si, 1.9 Å deep: 404.13"], "structure": {"about": "In Å, with z along the outward normal. The atoms with lines are numbered, and the rest of the species and the slab's nearest atoms follow.", "cell_ang": [[11.558, 0.0, 0.0], [-1.572, 11.451, 0.0], [0.0, 0.0, 19.0]], "atoms": ["B1 0.00 0.00 0.00", "Cl2 -3.87 -1.88 1.02", "Cl3 -0.44 -1.35 1.03", "N4 -0.19 0.13 -1.40", "Si5 -3.74 -1.67 -0.99", "N6 -0.14 -1.99 -3.41", "Si7 -1.50 -3.51 -1.59", "Cl 0.76 1.36 0.89", "N -2.55 -4.74 -1.76", "N -2.08 -1.96 -1.49", "N 0.13 -3.87 -1.47", "N -4.71 -2.81 -1.78", "N -4.20 -0.09 -1.47", "Si 0.78 1.33 -2.17", "Si -1.12 -0.89 -2.49", "Si -0.25 -2.11 -5.17", "Si 1.16 -2.72 -2.45", "N 0.61 1.09 -3.86", "N -2.28 1.97 -1.44", "N 2.45 0.98 -1.80", "N 0.79 -0.91 -5.84", "N 0.29 -3.69 -5.62", "N -1.90 -1.78 -5.62", "N 1.94 -1.73 -1.43", "N -2.24 -0.02 -3.45", "N 2.05 -3.88 -3.43", "Si 0.70 -5.44 -1.54", "N 0.34 3.00 -1.95", "Si -4.29 -4.46 -2.11", "Si -5.74 0.36 -1.91", "Si -2.09 -6.42 -2.12", "Si -6.40 -2.56 -2.14"]}, "run_times": ["the ground state of a slab in VASP, in PBEsol and then r²SCAN and then HSE06, with its answer to a field (100 atoms): 666 s on 16 vCPUs (AMD EPYC).", "a core hole of a slab in VASP, in PBEsol and then r²SCAN and then HSE06, 7 runs (100 atoms): 370 to 727 s each on 16 vCPUs (AMD EPYC, Intel Xeon)."]}